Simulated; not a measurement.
{"formula": "Cs2AgPdCl5", "space_group": "P4/mmm", "property": "spin–orbit splittings at the band edges", "method": {"name": "r²SCAN with spin–orbit coupling", "program": "dft", "known_error": "In our tests on 11 semiconductors with no atom heavier than tellurium, r²SCAN's split-off energies were typically 5% under the measured ones (in Carrier and Wei, arXiv:cond-mat/0403409), while its gaps are usually too narrow, and its spin splittings have had only one test against measurement (Sakano et al., arXiv:1205.3005)."}, "notes": ["The bands, and so the gap, were made self-consistent with spin–orbit coupling, with no atom moved.", "The crystal has an inversion, which with time reversal keeps every level twofold, so no band's spins are split.", "The remaining notes are on the crystal's structure and ground state.", "r²SCAN+rVV10 puts Cu's and Ag's filled d levels too high, so such a compound's gap is typically 1 to 2 eV too narrow, and can close."], "values": {"r²SCAN_gap_without_the_coupling_eV": 0.66, "r²SCAN_gap_with_the_coupling_eV": 0.65, "valence_top_at": "R", "conduction_bottom_at": "M", "valence_spin_splitting_meV": 0, "valence_spin_splitting_coefficient_α_eV_Å": 0, "conduction_spin_splitting_meV": 0, "conduction_spin_splitting_coefficient_α_eV_Å": 0}, "structure": {"cell": {"a": 7.259, "c": 4.954}, "sites": [["Cs", "2e", 0, 0.5, 0.5], ["Ag", "1a", 0, 0, 0], ["Pd", "1c", 0.5, 0.5, 0], ["Cl", "1b", 0, 0, 0.5], ["Cl", "4j", 0.2736, 0.2736, 0]], "relaxed_in": "r²SCAN+rVV10", "starting_structure": "a calculated one from the Open Quantum Materials Database"}, "ground_state": {"method": "r²SCAN+rVV10", "program": "dft", "energy_above_hull_meV_per_atom": 0, "magnetic_order": "none"}, "notes_on_the_results": {"notes": ["Without the coupling, neither edge is a threefold level that lies clear of the other bands, so no split-off energy is given."]}, "run_times": {"this_property": ["r²SCAN single point, 2 runs (9 atoms): 6 s (48 k-points) and 10 s (144 k-points) on 4 vCPUs (AMD EPYC).", "r²SCAN single point with band energies, 2 runs (9 atoms, 90 k-points): 10 s (bands at 8 k-points) and 23 s (bands at 59 k-points) on 4 vCPUs.", "r²SCAN+SOC single point with band energies (9 atoms, 54 k-points, with a search for the band edges over many further k-points): 12 s on 16 vCPUs (Intel Xeon).", "Together these used 6.5 vCPU-minutes."]}}